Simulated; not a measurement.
{"subject": "Segregation of S in place of Si to the (112)[1-10] symmetric tilt boundary of WSi2 (C11b)", "series": ["Guests in place of Si at the (112)[1-10] symmetric tilt boundary of WSi2 (C11b), in which the guest changes", "S in place of Si at the grain boundaries of WSi2 (C11b), in which the boundary changes"], "method": "Plane-wave PAW r²SCAN, at a cutoff of 330 eV, with no spin–orbit coupling, zero-point energy or entropy. The periodic cell has 168 sites and one guest for every 0.82 nm² of the boundary, 9.1 Å from its images. Its size is fixed, and its second boundary, whose atoms are held, is 14.1 Å away. The learned potential PET-MAD proposed forms at the boundary from 36 starts. r²SCAN relaxed 3 of those forms, mostly the likeliest to be lowest. The perfect crystal, in a cell of 81 sites, was searched likewise. Throughout, the perfect crystal included, the guest replaces one Si atom. It may prefer another sort of site, which isn't compared here. A guest beside a vacancy wasn't tried, and a large one may lie lower there. Relaxations ran to 0.015 eV/Å, looser than the program's default, on 5 k-points with a Gaussian smearing of 0.25 eV. Each energy is a single point on 24 k-points, at a smearing of 0.15 eV, with a search for lower electronic states, extrapolated to no smearing. In those the program solves a few k-points and interpolates to the rest, which isn't its default, and the search's trials take a coarser mesh. The other cells' meshes are about as dense. The other methods are such single points on r²SCAN's lowest structures, scaled to their own volume of WSi2: PBEsol (330 eV, lengths × 0.9988) and RPBE (330 eV, lengths × 1.011). Neighbours are an element's atoms up to 1.25 times as far as its nearest. A Bader charge is left out where the program warned that the basins are ill-defined. A segregation energy is a form's energy less that of the guest's lowest form in the perfect crystal, so a negative one means that the boundary binds it. Whether the guest would dissolve or precipitate isn't tested.", "known_errors": "In our tests on 6 cases in conducting compounds, twice the area moved the lowest segregation energy by 0.03 eV on average (3% of the mean size, and at most 0.05 eV), and the change in the work of separation by 0.02 eV on average (2% of the mean size, and at most 0.03 eV). Harder searches on other potentials found a form over 0.05 eV lower, in the bulk or at the boundary, in 1 of 20 random cases, and on the faces in 1 of 20. The wider cells were of NiAl, RuAl and TiN, the searches were in those, ZrN and TaN, and neither had a silicide or an antisite. In MoSi2 and WSi2 a defect's energy can converge slowly with the cell's size. So a weak binding's sign may differ at a lower coverage. For Si sites at this twin the two cells' errors mostly cancel, so the perfect crystal's usual cell is kept. ", "lab_check": "Too few measurements could be compared to pass or fail our segregation energies in conducting compounds. Against the only one, a loosely measured free energy in NiAl, r²SCAN bound the guest too strongly, by 438% of the measured size.", "clean_boundary": {"method": "r²SCAN", "crystal": "C11b", "disorientation_deg": 60.27, "energy_J_m2": 1.663, "excess_volume_A": 0.39, "work_of_separation_J_m2": 3.43, "roomiest_hole_radius_A": 2.3, "roomiest_hole_radius_in_the_bulk_A": 1.74, "repeat_in_coincidence_cells": 1, "found_by": "A search of 8,055 trials on interatomic potentials, ranked by the learned PET-MAD, varied the grains' slide, the boundary's number of atoms and its repeat, at the crystal's composition. r²SCAN relaxed the lowest candidates, and this is the lowest of those that ended soundly, or the simplest that ties with it. Another form lies within 3% of its energy."}, "in_the_perfect_crystal": [{"form": "in place of Si", "r²SCAN": {"site_without_the_guest": {"neighbours": "9 Si at a mean 2.88 Å and 5 W at a mean 2.61 Å", "Voronoi_volume_A3": 13.4}, "guest_to_neighbours_A": {"W": [2.57, 2.57, 2.57, 2.57, 2.61], "Si": [2.63, 2.7, 2.7, 2.7, 2.7, 3.22, 3.22, 3.22, 3.22]}, "guest_Voronoi_volume_A3": 13.7, "largest_move_of_the_host_A": 0.08, "guest_Bader_charge_e": -0.9}}], "at_the_boundary": [{"form": "off its site, on the plane, with one Si site left empty 1.5 Å away", "such_places_per_nm2": 9.75, "r²SCAN": {"site_without_the_guest": {"neighbours": "4 Si at a mean 2.47 Å and 4 W at a mean 2.62 Å", "Voronoi_volume_A3": 14.0}, "guest_off_that_site_A": 1.53, "guest_to_neighbours_A": {"Si": [2.24], "W": [2.46, 2.46, 2.47, 2.49]}, "guest_Voronoi_volume_A3": 16.2, "largest_move_of_the_host_A": 1.63, "guest_Bader_charge_e": -1.21, "segregation_energy_eV": -2.2}}, {"form": "in place of Si, 1.3 Å from the plane (the roomiest site)", "such_places_per_nm2": 9.75, "r²SCAN": {"site_without_the_guest": {"neighbours": "5 W at a mean 2.66 Å and 5 Si at a mean 2.65 Å", "Voronoi_volume_A3": 14.6}, "guest_to_neighbours_A": {"W": [2.5, 2.61, 2.61, 2.68, 2.82], "Si": [2.65, 2.75, 2.76, 2.76, 2.89]}, "guest_Voronoi_volume_A3": 15.3, "largest_move_of_the_host_A": 0.12, "segregation_energy_eV": -0.51}}, {"form": "in place of Si, 3.6 Å from the plane (the tightest site)", "such_places_per_nm2": 9.75, "r²SCAN": {"site_without_the_guest": {"neighbours": "5 Si at a mean 2.57 Å and 5 W at a mean 2.60 Å", "Voronoi_volume_A3": 13.0}, "guest_to_neighbours_A": {"W": [2.48, 2.54, 2.54, 2.6, 2.63], "Si": [2.51, 2.6, 2.64, 2.73, 2.73]}, "guest_Voronoi_volume_A3": 13.2, "largest_move_of_the_host_A": 0.09, "segregation_energy_eV": -0.21}}], "lowest_form": {"segregation_energy_eV": {"r²SCAN": -2.2, "PBEsol": -1.92, "RPBE": -1.89}, "agreement": "The methods agree on the sign. In r²SCAN, PBEsol and RPBE the boundary binds the guest. They span 0.31 eV, or 14% of the largest."}, "cohesion": {"method": "The cell is parted at the weakest cut that was found for the clean boundary (others may be as weak) by 13 Å of vacuum, with a dipole correction, and relaxed. The change in the work of separation is the guest's energy on the faces less that in its lowest form at the boundary (Rice and Wang's measure), so a positive one strengthens it and a negative one embrittles it. This is ideal brittle parting, with no plasticity, and it matters only as far as the guest gathers there. r²SCAN relaxed 2 of the potential's forms on the faces.", "lab_check": "Too few measurements could be compared to pass or fail our changes to cohesion in conducting compounds. r²SCAN had the right sign for 0 of 2 guests that mechanical tests find to strengthen NiAl's boundaries, or for 2 of 2 with the guest left where the cut finds it. No other compound was checked.", "with_the_guest_in_its_lowest_form_on_or_just_under_either_face": {"form": "in place of Si, 0.5 Å beyond the outermost plane of a face that ends in Si", "r²SCAN": {"site_without_the_guest": {"neighbours": "1 Si at a mean 2.33 Å and 3 W at a mean 2.60 Å"}, "guest_off_that_site_A": 0.95, "guest_to_neighbours_A": {"Si": [2.23], "W": [2.56, 2.57]}, "largest_move_of_the_host_A": 0.13, "guest_Bader_charge_e": -1.06, "change_in_work_function_eV": 0.02, "segregation_energy_eV": -3.25}, "change_in_work_of_separation_eV_per_guest": {"r²SCAN": -1.06, "PBEsol": -0.99, "RPBE": -1.06}, "at_this_coverage": {"r²SCAN": {"J_m2": -0.21, "percent_of_the_clean_work": -6.0}}, "agreement": "The methods agree on the sign. In r²SCAN, PBEsol and RPBE it lowers the work of separation of the boundary. They span 0.07 eV, or 7% of the largest.", "on_another_form": "In PBEsol the change is that of another of r²SCAN's forms there, which lies lower in that method."}, "with_the_guest_left_where_that_cut_finds_it": {"form": "in place of Si, 0.2 Å beneath the outermost plane of a face that ends in Si", "r²SCAN": {"site_without_the_guest": {"neighbours": "1 Si at a mean 2.33 Å and 3 W at a mean 2.60 Å"}, "guest_off_that_site_A": 0.55, "guest_to_neighbours_A": {"Si": [2.46, 2.65], "W": [2.53, 2.58, 2.58]}, "largest_move_of_the_host_A": 0.14, "guest_Bader_charge_e": -0.92, "change_in_work_function_eV": -0.09, "segregation_energy_eV": -3.11}, "change_in_work_of_separation_eV_per_guest": {"r²SCAN": -0.91, "PBEsol": -0.99, "RPBE": -0.99}, "at_this_coverage": {"r²SCAN": {"J_m2": -0.18, "percent_of_the_clean_work": -5.2}}, "agreement": "The methods agree on the sign. In r²SCAN, PBEsol and RPBE it lowers the work of this parting, which isn't the easiest. They span 0.08 eV, or 8% of the largest."}}, "structure": {"about": "The lowest form at the boundary, relaxed in r²SCAN, in Å, from the guest outwards. The boundary is normal to z.", "cell": [[9.084, 0.0, 0.0], [4.542, 9.029, 0.0], [0.0, 0.0, 28.266]], "atoms": "S 0.00 0.00 0.00; Si 0.08 2.24 0.00; W 0.01 -1.17 -2.16; W 0.01 -1.17 2.16; W -2.47 -0.04 0.00; W 2.49 -0.03 0.00; Si -2.30 -2.22 -1.35; Si -2.30 -2.22 1.35; Si 2.32 -2.22 -1.35; Si 2.32 -2.22 1.35; Si -2.27 2.28 -1.36; Si -2.27 2.28 1.36; Si 2.31 2.28 -1.38; Si 2.31 2.28 1.38; Si -2.24 0.00 -2.72; Si -2.24 0.00 2.72; Si 2.26 0.00 -2.73; Si 2.26 0.00 2.73; Si 0.01 1.11 -3.39; Si 0.01 1.11 3.39; Si 0.01 -3.47 -1.12; Si 0.01 -3.47 1.12; W 0.01 3.38 -2.16; W 0.01 3.38 2.16; Si 4.56 1.05 -1.14; Si 4.56 1.05 1.14; Si 0.01 -1.14 -4.75; Si 0.01 -1.14 4.75; Si 0.01 -3.40 -3.53; Si 0.01 -3.40 3.54; W -2.28 -4.49 0.00; W -2.26 2.24 -4.08; W -2.26 2.24 4.08; W -4.53 -1.16 -2.21; W -4.53 -1.16 2.21; W 2.28 2.24 -4.08; W 2.28 2.24 4.08; W -2.25 -2.27 -4.08; W -2.25 -2.27 4.08; W 2.27 -2.27 -4.08; W 2.27 -2.27 4.08; Si -2.26 4.50 -2.75; Si -2.26 4.50 2.75; Si 2.29 4.50 -2.75; Si 2.29 4.50 2.75; Si 0.01 3.33 -4.75; Si 0.01 3.33 4.75; Si -4.53 -3.45 1.12; Si -4.53 -3.45 -1.12; Si -2.25 -0.01 -5.40; Si -2.25 -0.01 5.40; Si 2.28 -0.01 -5.40; Si 2.28 -0.01 5.40; Si 4.55 1.09 -3.56; Si 4.55 1.09 3.56; W 4.56 3.36 -2.21; W 4.56 3.36 2.21; W 0.01 1.10 -6.06; W 0.01 1.10 6.06; Si -4.53 -1.16 -4.76; Si -4.53 -1.16 4.76; Si -4.53 -3.41 -3.55; Si -4.53 -3.41 3.55; W 0.01 -3.42 -6.09; W 0.01 -3.42 6.09; Si -2.26 4.49 -5.41; Si -2.26 4.49 5.41; Si 4.55 3.36 -4.75; Si 4.55 3.36 4.75; Si 2.28 4.49 -5.41; Si 2.28 4.49 5.41; Si -2.26 2.21 -6.70; Si -2.26 2.21 6.71; Si 2.28 2.21 -6.71; Si 2.28 2.21 6.71; Si -2.26 -2.30 -6.71; Si -2.26 -2.30 6.71; Si 2.28 -2.30 -6.71; Si 2.28 -2.30 6.71; Si 0.01 -1.16 -7.40; Si 0.01 -1.16 7.40; W 4.55 1.09 -6.09; W 4.55 1.09 6.09; Si 0.01 3.35 -7.40; Si 0.01 3.35 7.40; W -6.79 -4.49 0.00; W -4.53 -3.42 -6.08; W -4.53 -3.42 6.08; W -2.26 -0.04 -8.01; W -2.26 -0.04 8.01; W 2.28 -0.04 -8.01; W 2.28 -0.04 8.01; Si 0.01 1.07 -8.68; Si 0.01 1.07 8.69; Si -4.53 -1.16 -7.40; Si -4.53 -1.16 7.40; Si 4.55 3.35 -7.40; Si 4.55 3.35 7.41; Si 0.01 -3.44 -8.70; Si 0.01 -3.44 8.70; W -2.26 4.47 -8.01; W -2.26 4.48 8.01; W 2.28 4.48 -8.01; W 2.28 4.48 8.01; Si 4.55 1.07 -8.70; Si 4.55 1.07 8.70; Si -2.26 2.21 -9.36; Si -2.26 2.21 9.36; Si 2.28 2.21 -9.36; Si 2.28 2.21 9.36; Si -2.26 -2.30 -9.36; Si -2.26 -2.30 9.36; Si 2.28 -2.30 -9.36; Si 2.28 -2.30 9.37; W 0.01 -1.18 -10.02; W 0.01 -1.18 10.02; Si -4.53 -3.44 -8.70; Si -4.53 -3.44 8.70; W 0.01 3.33 -10.02; W 0.01 3.33 10.02; Si -2.26 -0.05 -10.57; Si -2.26 -0.05 10.57; Si 2.28 -0.05 -10.57; Si 2.28 -0.05 10.57; W -4.53 -1.18 -10.02; W -4.53 -1.18 10.02; Si 0.01 1.07 -11.36; Si 0.01 1.07 11.36; W 4.55 3.33 -10.03; W 4.55 3.33 10.03; Si -2.26 4.47 -10.57; Si -2.26 4.47 10.57; Si 2.28 4.47 -10.57; Si 2.28 4.47 10.57; Si 0.01 -3.45 -11.36; Si 0.01 -3.45 11.36; Si 4.55 1.07 -11.36; Si 4.55 1.07 11.36; W -2.26 2.20 -11.91; W -2.26 2.20 11.92; W 2.28 2.20 -11.91; W 2.28 2.20 11.92; W -2.26 -2.31 -11.91; W -2.26 -2.31 11.92; W 2.28 -2.31 -11.91; W 2.28 -2.31 11.92; Si -4.53 -3.45 -11.36; Si -4.53 -3.45 11.36; Si 0.01 -1.27 -12.79; Si 0.01 -1.27 12.79; Si 0.01 3.24 -12.79; Si 0.01 3.24 12.79; Si -2.26 0.00 -13.01; Si -2.26 0.00 13.01; Si 2.28 0.00 -13.01; Si 2.28 0.00 13.01; Si -4.53 -1.27 -12.79; Si -4.53 -1.27 12.79; Si -2.26 -4.51 -13.01; Si -2.26 -4.51 13.01; Si 4.55 3.24 -12.79; Si 4.55 3.24 12.79; W 0.01 1.02 -14.13; W 0.01 -3.49 -14.13; W 4.55 1.02 -14.13; W -4.53 -3.49 -14.13; Si -6.80 -4.51 -13.01; Si -6.80 -4.51 13.01"}, "run_times": ["relaxations with the learned potential PET-MAD, which propose the guest's sites, 3 runs (81 to 168 atoms): 55 to 439 s each on 16 vCPUs (AMD EPYC).", "r²SCAN relaxation, 9 runs (81 to 168 atoms): 39 to 409 s each on 8 vCPUs (AMD EPYC, Intel Xeon).", "r²SCAN single point, with a search for lower electronic states, in the DFT code, 2 runs (81 atoms): 240 to 256 s each on 8 vCPUs (AMD EPYC).", "PBEsol stresses of the perfect crystal, for its lattice, in the DFT code (3 atoms): 22 s on 16 vCPUs (AMD EPYC).", "PBEsol single point, with a search for lower electronic states, in the DFT code, 2 runs (81 atoms): 115 to 123 s each on 8 vCPUs (AMD EPYC).", "RPBE stresses of the perfect crystal, for its lattice, in the DFT code (3 atoms): 25 s on 16 vCPUs (AMD EPYC).", "RPBE single point, with a search for lower electronic states, in the DFT code, 2 runs (81 atoms): 163 to 165 s each on 8 vCPUs (AMD EPYC).", "r²SCAN single point, with a search for lower electronic states, in the DFT code, 3 runs (168 atoms): 44 to 48 s each on one H100.", "r²SCAN single point, with a search for lower electronic states, in the DFT code, 3 runs (168 atoms): 481 to 1,030 s each on 16 vCPUs (AMD EPYC, Intel Xeon).", "PBEsol single point, with a search for lower electronic states, in the DFT code (168 atoms): 465 s on 16 vCPUs (AMD EPYC).", "PBEsol single point, with a search for lower electronic states, in the DFT code, 3 runs (168 atoms): 26 to 46 s each on one H200.", "RPBE single point, with a search for lower electronic states, in the DFT code (168 atoms): 345 s on 16 vCPUs (AMD EPYC).", "RPBE single point, with a search for lower electronic states, in the DFT code, 2 runs (168 atoms): 21 to 29 s each on one H200.", "r²SCAN relaxation, 2 runs (168 atoms): 11 to 22 s each on one H100.", "r²SCAN single point, with a search for lower electronic states, in the DFT code (168 atoms): 43 s on one H200.", "PBEsol single point, with a search for lower electronic states, in the DFT code (168 atoms): 27 s on one H100.", "RPBE single point, with a search for lower electronic states, in the DFT code, 2 runs (168 atoms): 27 to 29 s each on one H100."]}